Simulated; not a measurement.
{"formula": "C11H24N2O4", "space_group": "P1", "property": "spontaneous polarisation and its reversal", "method": {"name": "r²SCAN+rVV10, by the Berry phase along a path from a relaxed non-polar structure, at 0 K", "program": "The DFT code, with our own scripts for that structure, the path, the branch and the barrier", "known_error": "No measurement tests this route's polarisation, but those of 22 ferroelectric phases were typically 28% from the measured ones in our tests."}, "notes": ["The polarisation by this route is the change from the reference, a non-polar structure halfway to the reversed crystal, on the one branch that the Berry phase follows over 7 points of a path from there to the crystal, which are interpolated and not relaxed. It is the charge that this route carries, and one that moves other atoms, or turns whole molecules, can give another size or the opposite sign.", "Protons move on this route. One that turns whole molecules or groups right over isn't tried, and may be far easier, with a polarisation of another size or the opposite sign.", "The components add as vectors along the cell's oblique axes, and so aren't projections.", "The reference was relaxed with its symmetry held, and is given with its own axes, origin and order of sites.", "The reference is the top of the path. Another route could be easier.", "References were sought only in the crystal's primitive cell. An antipolar order that needs a larger cell wasn't tried, and could lie far lower, even below the crystal.", "The remaining notes are on the crystal's structure and ground state.", "In a crystal of molecules, the gap in r²SCAN+rVV10 was typically 35 to 45% narrower than by G₀W₀ in our tests."], "caution": "Some of these results are doubtful; see the notes after them.", "values": {"spontaneous_polarisation_μC_per_cm2": null, "switching_barrier_upper_bound_meV_per_atom": 136, "polar_well_depth_upper_bound_meV_per_atom": 136, "ideal_switching_field_upper_bound_MV_per_cm": null, "polarisation_by_this_route_μC_per_cm2": 0.3, "its_components_along_the_axes_μC_per_cm2": {"a": -0.2, "b": 0.1, "c": -0.2}, "quanta_between_branches_μC_per_cm2": {"a": 25.8, "b": 27.4, "c": 65.0}, "shifts_along_the_polarisation_Å": {"C1": 0.97, "C2": -0.01, "C3": 0.0, "C4": 0.08, "C5": 0.01, "C6": 0.01, "C7": -0.01, "C8": -0.07, "C9": -0.01, "C10": -0.01, "C11": -0.13, "H1": -0.15, "H2": -0.16, "H3": 0.0, "H4": 0.01, "H5": 0.25, "H6": 0.79, "H7": -0.04, "H8": 0.01, "H9": 0.01, "H10": 0.03, "H11": 0.01, "H12": -0.02, "H13": 0.01, "H14": 0.09, "H15": 0.1, "H16": 0.08, "H17": 0.09, "H18": -0.02, "H19": -0.08, "H20": 0.01, "H21": -0.16, "H22": 0.01, "H23": -0.57, "H24": 0.01, "O1": -0.02, "O2": 0.01, "O3": 0.01, "O4": 0.0, "N1": 0.0, "N2": 0.02}, "reference_band_gap_eV": 1.88, "reference_energy_above_the_crystal_meV_per_atom": 136, "reference_structure": {"space_group": "P-1", "cell": {"a": 5.008, "b": 5.372, "c": 12.756, "alpha": 99.71, "beta": 93.23, "gamma": 113.11}, "sites": [["C", "1a", 0, 0, 0], ["C", "2i", 0.0003, 0.1947, 0.3572], ["C", "2i", 0.0106, 0.4873, 0.381], ["C", "2i", 0.0357, 0.111, 0.2394], ["C", "2i", 0.2333, 0.9498, 0.8384], ["C", "2i", 0.4707, 0.2379, 0.8499], ["H", "2i", 0.0821, 0.9263, 0.2305], ["H", "2i", 0.1761, 0.9088, 0.9219], ["H", "2i", 0.1872, 0.1884, 0.0316], ["H", "2i", 0.2049, 0.9521, 0.6238], ["H", "2i", 0.2289, 0.2769, 0.2219], ["H", "2i", 0.2355, 0.9862, 0.4193], ["H", "2i", 0.2544, 0.2727, 0.5052], ["H", "2i", 0.3204, 0.7926, 0.8166], ["H", "2i", 0.3401, 0.7295, 0.0937], ["H", "2i", 0.3848, 0.3927, 0.8771], ["H", "2i", 0.4453, 0.3064, 0.4013], ["H", "2i", 0.4555, 0.731, 0.2279], ["O", "2i", 0.2248, 0.4839, 0.6361], ["O", "2i", 0.2573, 0.6825, 0.4145], ["N", "2i", 0.2469, 0.1887, 0.4254]]}}, "structure": {"cell": {"a": 5.057, "b": 5.377, "c": 12.758, "alpha": 92.43, "beta": 98.58, "gamma": 112.78}, "sites": [["C", "1a", 0, 0, 0], ["C", "1a", -0.0107, 0.8785, 0.8081], ["C", "1a", 0.467, 0.2325, 0.2909], ["C", "1a", 0.5583, 0.6253, 0.894], ["C", "1a", 0.5957, 0.241, 0.4082], ["C", "1a", 0.6072, 0.9683, 0.432], ["C", "1a", 0.6684, 0.2257, 0.2139], ["C", "1a", 0.8058, 0.899, 0.8905], ["C", "1a", 0.8391, 0.1398, 0.6682], ["C", "1a", 0.8514, 0.8671, 0.692], ["C", "1a", 0.9101, 0.5035, 0.2122], ["H", "1a", 0.0546, 0.4946, 0.1577], ["H", "1a", 0.0421, 0.5863, 0.2913], ["H", "1a", 0.0302, 0.6074, 0.6297], ["H", "1a", 0.0313, 0.6943, 0.8163], ["H", "1a", 0.1045, 0.8612, 0.0228], ["H", "1a", 0.1716, 0.201, 1.0004], ["H", "1a", 0.2016, 0.0506, 0.8236], ["H", "1a", 0.1912, 0.1658, 0.4511], ["H", "1a", 0.2521, 0.9404, 0.6466], ["H", "1a", 0.2584, 0.0565, 0.2718], ["H", "1a", 0.4138, 0.4994, 0.4693], ["H", "1a", 0.4196, 0.4138, 0.283], ["H", "1a", 0.4682, 0.2828, 0.5545], ["H", "1a", 0.4192, 0.6441, 0.9491], ["H", "1a", 0.4219, 0.5396, 0.8158], ["H", "1a", 0.5378, 0.1538, 0.1339], ["H", "1a", 0.6482, 0.4794, 0.922], ["H", "1a", 0.6326, 0.7059, 0.6732], ["H", "1a", 0.7121, 0.0463, 0.8682], ["H", "1a", 0.761, 0.0773, 0.2351], ["H", "1a", 0.8165, 0.6475, 0.1857], ["H", "1a", 0.8142, 0.4021, 0.4286], ["H", "1a", 0.8742, 0.0109, 0.0612], ["H", "1a", 0.9724, 0.8229, 0.5442], ["O", "1a", 0.0564, 0.3087, 0.6369], ["O", "1a", 0.3912, 0.8003, 0.4643], ["O", "1a", 0.6172, 0.1796, 0.683], ["O", "1a", 0.828, 0.9272, 0.4165], ["N", "1a", 0.0357, 0.8046, 0.6234], ["N", "1a", 0.4074, 0.3019, 0.4753]], "relaxed_in": "r²SCAN+rVV10", "starting_structure": "a measured one from the Crystallography Open Database"}, "ground_state": {"method": "r²SCAN+rVV10", "program": "dft", "energy_above_hull_meV_per_atom": 65, "magnetic_order": "none"}, "notes_on_the_results": {"notes": ["The polarisation is given as this route's and not as the crystal's, since the route breaks covalent bonds of C, and so doesn't show that a field could reverse the crystal.", "The shifts of the crystal's sites run from the reference to the crystal, and are measured from the mean of the O atoms. The largest shift in any direction is 1.30 Å, of H.", "No switching field is given, since the polarisation is under 1 μC/cm².", "The path has a gap at every point that was calculated.", "The remaining notes are on the crystal's structure and ground state.", "Its volume ends 6% smaller than in the measured structure from which it began. The calculation leaves out thermal and zero-point expansion."]}, "run_times": {"this_property": ["r²SCAN+rVV10 relaxation, 2 runs (41 atoms): 20 s (32 k-points, 15 steps) and 22 s (160 k-points, 2 steps) on 16 vCPUs (Intel Xeon).", "r²SCAN+rVV10 single point with band energies, 2 runs (41 atoms, 32 k-points): 13 s (bands at 61 k-points) and 15 s (bands at 130 k-points) on 16 vCPUs (Intel Xeon).", "r²SCAN+rVV10 single point with Berry-phase polarisation, 7 runs (41 atoms, 126 k-points): 12 to 26 s each on 16 vCPUs (Intel Xeon), summing to 2.2 min.", "Together these used 54 vCPU-minutes."]}}